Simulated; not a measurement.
{"formula": "Cu3SnF8", "space_group": "C222", "property": "orbital make-up of the electronic states", "method": {"name": "r²SCAN+U (U = 3 eV on Cu), with Löwdin's projections of the states", "program": "our DFT code", "known_error": "In our tests on eleven compounds of Cr to Ni, VASP's U, which acts on other orbitals than our DFT code's, gave the d states 1 to 9 points more of the valence edge, in one made the lowest empty state another band's, and moved the d states' centre up by up to 0.4 eV and the anion's p down by up to 0.6 in the five where those were compared, while another choice of orbitals often changes a share by 10 to 60% of itself."}, "notes": ["Our DFT code projects the states on free atoms' orbitals, made orthogonal by Löwdin's method, and our own script averages over energy, so counts and shares are approximate.", "The values leave out spin–orbit coupling.", "The remaining notes are on the crystal's structure and ground state.", "r²SCAN+U can choose the wrong magnetic order, or give one to a crystal that really has none."], "caution": "The crystal's structure or ground state is in some doubt; see the notes after the results.", "values": {"filled_shells": null, "shares_at_the_fermi_level_percent": null}, "structure": {"cell": {"a": 5.45, "b": 10.132, "c": 6.373}, "sites": [["Cu", "2a", 0, 0, 0], ["Cu", "4k", 0.25, 0.25, 0.7751], ["Sn", "2d", 0, 0, 0.5], ["F", "4g", 0, 0.1855, 0], ["F", "4h", 0, 0.1962, 0.5], ["F", "8l", 0.2561, 0.4882, 0.7288]], "relaxed_in": "r²SCAN+U (U = 3 eV on Cu)", "starting_structure": "a calculated one from the Alexandria database"}, "ground_state": {"method": "r²SCAN+U", "program": "our DFT code", "energy_above_hull_meV_per_atom": 142, "magnetic_order": "ferromagnetic"}, "notes_on_the_results": {"notes": ["A run for this analysis departs from the ground state's: a moment differs by 0.18 μB. So one of the two isn't converged, or they are in different states. For that reason its figures, which follow, don't count as the crystal's values. Filled states per atom, of the shells that this analysis covers, with their centre, and in brackets their mean energies around the 10% and the 90% mark: Cu 3d, 9.7 electrons at −2.16 eV (−5.99 to −0.69); Sn 5s, 0.5 electrons at −9.67 eV (−9.75 to −9.25); Sn 5p, 0.7 electrons at −7.50 eV (−7.75 to −5.92); F 2p, 5.6 electrons at −6.00 eV (−7.64 to −4.50). Energies are from the Fermi level, and states are counted down to −12 eV, or −17 for Sn 5s. A shell may have gaps between its marks, and a little weight in a distant band can pull either one far out. The U lowers the filled states of the shell that it acts on and raises the empty ones, so these figures depend on its size.", "A run for this analysis departs from the ground state's: a moment differs by 0.18 μB. So one of the two isn't converged, or they are in different states. For that reason its figures, which follow, don't count as the crystal's values. States at the Fermi level, per eV and per atom of each element: Cu 3d 1.024, Sn 5s 0.013, Sn 5p 0.003 and F 2p 0.084. So the states there are 78% Cu 3d, 17% F 2p and 4% in other orbitals. All the states, of both spins, per eV and atom: 0.326 at the Fermi level. Below it they average 0.287 over 0.3 eV and 1.112 over 1.5 eV, and above it 0.275 and 0.065. Within 1.5 eV of the Fermi level, and averaged over about 0.1 eV, that density is highest (3.89) at −1.35 eV, and stays above half of that from −1.43 to −1.23 eV. Unaveraged, it is under 0.002, as in a gap or a very light band, from about +0.17 to +0.92 eV. The U lowers the filled states of the shell that it acts on and raises the empty ones, so these figures depend on its size.", "The remaining notes are on the crystal's structure and ground state.", "The lowest calculated mixture of competing phases rests on the fitted energy of Cu, with which that metal's compounds are usually off by 0.1 eV for each of its atoms, and seldom by over 0.3. Alloys and other metal-rich compounds of Cu are left out in r²SCAN+U, and one of them might lower the mixture.", "The electrons with a U may settle in several states, and this is the lowest that a search found in this cell.", "The ground state's Fermi level lies about 0.1 eV below a gap of about 0.7 eV, with 1 hole between them for every 12 atoms.", "The crystal comes out as a metal with its U, which suits insulators: a U favours moments, and an order of charges or orbitals that would open a gap can be missed."]}, "run_times": {"this_property": ["Our DFT code, r²SCAN+U single point with density of states, 2 runs (12 atoms, 2,156-point k-mesh for the density of states, spin-polarised): 2.4 min (384 k-points) and 4.3 min (1,089 k-points) on 16 vCPUs (AMD EPYC)."]}}